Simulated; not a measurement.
{"formula": "CaNbF6", "space_group": "C2/m", "property": "a calculation that gave no result", "of": {"calculation": "the phonons' Boltzmann equation", "settings": {"functional": "r2SCAN", "temperature": 300, "grain": 100}}, "method": {"name": "the phonons' Boltzmann equation, for the crystal as relaxed in r²SCAN", "program": "dft"}, "notes": ["The remaining notes are on the crystal's structure and ground state.", "r²SCAN can choose the wrong magnetic order, or give one to a crystal that really has none."], "caution": "Some of these results are doubtful; see the notes after them.", "structure": {"cell": {"a": 10.017, "b": 6.092, "c": 5.872, "beta": 122.55}, "sites": [["Ca", "2a", 0, 0, 0], ["Nb", "2d", 0, 0.5, 0.5], ["F", "4i", 0.2665, 0, 0.2531], ["F", "8j", 0.0006, 0.2624, 0.7312]], "relaxed_in": "r²SCAN", "starting_structure": "a calculated one, made by putting other elements into a structure from the Materials Project or the Crystallography Open Database and relaxing it with the learned potential PET-OMat"}, "ground_state": {"method": "r²SCAN", "program": "dft", "energy_above_hull_meV_per_atom": 28, "magnetic_order": "ferromagnetic", "kind_of_order_is_decided_in_this_method": false}, "notes_on_the_results": {"notes": ["The conductivity isn't settled, since the fitted force constants miss the harmonic forces by 10.4%, where the limit is 5%. That is a failure of the fit, which in a magnet or a metal can come of the electrons changing their state as the atoms move.", "The remaining notes are on the crystal's structure and ground state.", "The crystal's structure is within 0.1 Å of space group R-3m.", "The crystal's relaxation began in space group Fm-3m with 8 atoms in the primitive cell, and didn't keep that symmetry.", "The magnetic order is undecided, since the lowest states are too close to rank with confidence.", "The gap depends on the order: in r²SCAN and on the same k-points, another state, with opposed spins and no net moment, has a gap that is 0.07 eV wider.", "Without a U, the gap in r²SCAN of a compound with moments on an open d shell can be several times too narrow."]}, "run_times": {"this_calculation": ["Drawing of randomly displaced supercells: 3 s on 4 vCPUs (AMD EPYC).", "r²SCAN single point, 50 runs (spin-polarised): from 61 s (96 atoms, 4 k-points) to 9.6 min (160 atoms, 9 k-points) on 16 vCPUs, summing to 2.6 h.", "PBEsol+U single point, 3 runs (spin-polarised): from 18 s (8 atoms, 252 k-points) to 27 s (32 atoms, 16 k-points) on 4 vCPUs (AMD EPYC), summing to 65 s.", "PBEsol+U single point (32 atoms, 72 k-points, spin-polarised): 25 s on 16 vCPUs (AMD EPYC).", "PBEsol+U search for the lowest filling of the orbitals (32 atoms, 9 k-points, spin-polarised, light settings): 4.0 min on 4 vCPUs (AMD EPYC).", "PBEsol+U relaxation (32 atoms, 16 k-points, spin-polarised, 9 steps): 23 s on 16 vCPUs (AMD EPYC).", "PBEsol+U single point with band energies, 2 runs (8 atoms, 252 k-points, spin-polarised): 9 s (bands at 73 k-points) and 17 s (bands at 135 k-points) on 16 vCPUs (AMD EPYC).", "PBEsol+U DFPT permittivity and Born charges with their ground state (8 atoms, 105 k-points, further k-points of its own for the field's response, spin-polarised): 40 s on 16 vCPUs (AMD EPYC).", "phono3py, harmonic phonons, after a fit of force constants to given forces (8 atoms, 1,694 q-points): 63 s on 16 vCPUs (AMD EPYC).", "Together these used 42 vCPU-hours."]}}